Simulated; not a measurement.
{"formula": "CaAu2GeSe2S2", "space_group": "C2", "property": "band gap under pressure", "method": {"name": "r²SCAN+rVV10, from cells of slightly less and more volume with the shape and atoms relaxed, at 0 K", "program": "dft", "known_error": "In our tests of r²SCAN on nine mostly stiff crystals without moments, the gap's dE/d ln V was on average 1.0 eV from the measured one and its dE/dP 7 meV per GPa, though a soft crystal's error per GPa can be many times that."}, "notes": ["Its molecules, chains or layers are only weakly bound to one another, so the modulus, and any slope per GPa, is rough.", "The slopes leave out spin–orbit coupling, which can change them.", "The remaining notes are on the crystal's structure and ground state.", "The gap in r²SCAN+rVV10 is typically 20 to 30% too narrow, by our tests."], "caution": "Some of these results are doubtful; see the notes after them.", "structure": {"cell": {"a": 10.697, "b": 7.042, "c": 6.424, "beta": 125.86}, "sites": [["Ca", "2a", 0, 0, 0], ["Au", "2b", 0, 0.287, 0.5], ["Au", "2b", 0, 0.7168, 0.5], ["Ge", "2a", 0, 0.513, 0], ["Se", "4c", 0.1667, 0.3127, 0.9663], ["S", "4c", 0.1487, 0.7007, 0.3454]], "relaxed_in": "r²SCAN+rVV10", "starting_structure": "a calculated one from the Open Quantum Materials Database"}, "values": {"gap_slope_with_pressure_meV_per_GPa": -186, "gap_slope_with_log_volume_eV": 5.02, "least_direct_gap_slope_with_log_volume_eV": 4.55, "hydrostatic_bulk_modulus_GPa": 27.0}, "ground_state": {"method": "r²SCAN+rVV10", "program": "dft", "energy_above_hull_meV_per_atom": 89, "band_gap_eV": 1.23, "band_gap_with_spin_orbit_eV": 1.16, "magnetic_order": "none"}, "notes_on_the_results": {"notes": ["With 2% less and more volume (steps of 0.02 in ln V), and the shape and atoms relaxed, the pressure changes by +0.58 and −0.50 GPa, which is a bulk modulus of 27.0 GPa. Each 1% of volume changes a by 0.45%, b by 0.26% and c by 0.08%, and the angles too.", "The r²SCAN+rVV10 gap changes by −106 meV when squeezed and by +95 meV when stretched, so dE/d ln V is 5.02 eV and dE/dP is −185.6 meV per GPa.", "The least direct gap changes by −94 meV when squeezed and by +89 meV when stretched, so its dE/d ln V is 4.55 eV and its dE/dP is −168.4 meV per GPa.", "In this method a strain lowers the structure's energy, so it is mechanically unstable, and these results are for it with its symmetry kept."]}, "run_times": {"this_property": ["r²SCAN+rVV10 relaxation in a fixed cell, 7 runs (8 atoms, 192 k-points): from 10 s (1 step) to 29 s (5 steps) on 16 vCPUs (AMD EPYC), summing to 2.4 min.", "r²SCAN+rVV10 single point with band energies, 3 runs (8 atoms, 48 k-points, bands at 68 k-points): 21 to 23 s each on 4 vCPUs (AMD EPYC), summing to 66 s.", "Together these used 43 vCPU-minutes."]}}